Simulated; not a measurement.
{"material": "Ni(111) on ZnAl₂O₄(001) (spinel structure)", "family": "metal films on oxides and halides", "design": {"metal": "Ni(111)", "substrate": "ZnAl2O4(001)"}, "interface": "Ni(111) on ZnAl₂O₄(001) (spinel structure)", "metal_structure": "fcc", "model": "A clean film on a clean face, at 0 K. It is strained to a common cell with at least six of its atoms to a layer, and never to a smaller one or a multiple of that, even where the two lattices match, so it usually meets the face at many different sites. The work of adhesion is the work to part them, or twice the metal's surface energy if that is less. The contact angle follows from it by the Young–Dupré equation.", "method": "r²SCAN+rVV10 with PAW at 450 eV, in the DFT code. The learned potential PET-MAD searched for the face's reconstruction and the film's placing, and DFT relaxed the lowest that it found, with the ceramic's lower half held and the film's outer layers rigid. There is no dipole correction. Each material's crystal and surface energy, and an insulator's band edges, were calculated once beforehand, and aren't among this design's timed runs.", "check_against_measurements": {"summary": "The work of adhesion was compared with published wetting, mostly read at second hand (Harding 1970, Ogino 1973, Li 1992, Gladkikh 2015, and others). Nearly all is of liquid drops, whose works were divided by 0.78, the median ratio of the liquids' measured tensions to the calculated surface energies. On 46 pairs, changes were 0.73 J/m² off, against 0.84 for predicting none, but changes of substrate alone were no better than predicting none, and Fe, Co and Ni on silica came out about 1 J/m² too low. So the least change is supported only for a change of metal. A single contact angle, fitted to all pairs, does better, at 0.60. Pairs that reacted in the laboratory were left out, though some are allowed here, such as Ti on MgO. The angle was not scored, and the height and the barrier are unchecked. Three pairs that were found later, on Y₂O₃ and BaTiO₃, were missed by 0.4 to 0.6 J/m², and leave those figures nearly as they are. Only 16 of the listed crystals were compared, so the rest are unchecked, as are films of Sb, Bi and compounds.", "properties": {"work of adhesion": {"bar": "missed, with an error in a change of 0.73 J/m² where at most 0.45 was allowed, and 73% of signs right where 80% were needed", "least_change_taken_as_resolved": "0.8 J/m²"}}, "failed": {"a work of adhesion's change between two substrates": "an error in a change of 0.68 J/m², against a bar of 0.45 and 0.60 for predicting no change"}}, "known_limit": "The work to part is the strained film's, while the metal's surface energy is the unstrained one. The contact angle, the cap on the work of adhesion and any interface energy therefore mix the two, and may be biased where the strain changes the film's area by over 5%, as it does in this cell. The size of that bias wasn't calculated.", "warnings": ["The pair was screened for reactions by a potential with no spin, which can miss this metal's."], "work_of_adhesion_J_per_m2": 1.56, "work_to_part_J_per_m2": 1.56, "work_to_part_before_sides_relax_J_per_m2": 2.66, "work_to_part_by_PET_MAD_J_per_m2": 1.08, "contact_angle_degrees": 112, "metal_surface_energy_J_per_m2": 2.47, "ceramic_surface_energy_mean_of_both_faces_J_per_m2": 1.85, "first_layer_above_highest_ceramic_atom_angstrom": 1.58, "first_layer_to_nearest_ceramic_atom": {"Ni–Zn": {"least_angstrom": 2.3, "mean_angstrom": 3.35}, "Ni–O": {"least_angstrom": 1.95, "mean_angstrom": 2.72}, "Ni–Al": {"least_angstrom": 2.7, "mean_angstrom": 3.14}}, "area_angstrom2": 130.0, "film_principal_strains": [-0.0505, -0.0603], "angle_as_laid_between_film_shortest_in_plane_bond_and_face_shortest_repeat_degrees": 0.0, "k_mesh": [3, 2, 1], "electron_barrier_with_HSE06_edges_eV": 2.44, "ceramic_HSE06_gap_on_its_mesh_eV": 6.05, "barrier_range_over_the_middle_atoms_eV": 0.77, "barrier_definition": "The bulk's HSE06 conduction edge, lined up on the electrostatic potential at the slab's middle atoms, less the slab's r²SCAN+rVV10 Fermi level. The range is the span of those atoms' line-ups. That span is between single sites of a thin, relaxed slab, and isn't the mean's error. In 101 test designs the innermost atoms alone moved the mean by at most about 0.25 eV.", "bulk_HSE06_and_r2SCAN_edges_seconds_on_16_CPUs": 11, "structure_relaxed_by_PET_MAD": {"cell_angstrom": [[5.701, 5.701, 0.0], [-11.401, 11.401, 0.0], [0.0, 0.0, 26.052]], "elements": ["Zn", "Zn", "O", "O", "O", "O", "O", "O", "O", "O", "Al", "Al", "Al", "Al", "Al", "Al", "Al", "Al", "O", "O", "O", "O", "O", "O", "O", "O", "Zn", "Zn", "Zn", "Zn", "O", "O", "O", "O", "O", "O", "O", "O", "Al", "Al", "Al", "Al", "Al", "Al", "Al", "Al", "O", "O", "O", "O", "O", "O", "O", "O", "Zn", "Zn", "Zn", "Zn", "O", "O", "O", "O", "O", "O", "O", "O", "Al", "Al", "Al", "Al", "Al", "Al", "Al", "Al", "O", "O", "O", "O", "O", "O", "O", "O", "Zn", "Zn", "Zn", "Zn", "O", "O", "O", "O", "O", "O", "O", "O", "Al", "Al", "Al", "Al", "Al", "Al", "Al", "Al", "O", "O", "O", "O", "O", "O", "O", "O", "Zn", "Zn", "Ni", "Ni", "Ni", "Ni", "Ni", "Ni", "Ni", "Ni", "Ni", "Ni", "Ni", "Ni", "Ni", "Ni", "Ni", "Ni", "Ni", "Ni", "Ni", "Ni", "Ni", "Ni", "Ni", "Ni", "Ni", "Ni", "Ni", "Ni", "Ni", "Ni", "Ni", "Ni", "Ni", "Ni", "Ni", "Ni", "Ni", "Ni", "Ni", "Ni", "Ni", "Ni", "Ni", "Ni", "Ni", "Ni", "Ni", "Ni", "Ni", "Ni", "Ni", "Ni", "Ni", "Ni", "Ni", "Ni", "Ni", "Ni", "Ni", "Ni", "Ni", "Ni", "Ni", "Ni", "Ni", "Ni", "Ni", "Ni", "Ni", "Ni", "Ni", "Ni", "Ni", "Ni", "Ni", "Ni", "Ni", "Ni", "Ni", "Ni", "Ni", "Ni", "Ni", "Ni", "Ni", "Ni", "Ni", "Ni", "Ni", "Ni", "Ni", "Ni", "Ni", "Ni", "Ni", "Ni", "Ni", "Ni", "Ni", "Ni", "Ni", "Ni", "Ni", "Ni", "Ni", "Ni", "Ni", "Ni", "Ni", "Ni", "Ni", "Ni"], "positions_angstrom": [[-1.383, 1.423, 5.756], [-7.084, 7.123, 5.756], [-0.003, 11.272, 5.501], [-5.703, 16.973, 5.501], [0.003, 5.433, 5.569], [-5.698, 11.134, 5.569], [-0.006, 8.817, 5.57], [-5.706, 14.518, 5.57], [0.001, 2.979, 5.5], [-5.7, 8.68, 5.5], [-7.091, 15.646, 5.832], [-1.391, 9.946, 5.832], [-1.383, 4.301, 5.815], [-7.084, 10.002, 5.815], [1.389, 4.306, 5.831], [-4.312, 10.006, 5.831], [1.381, 9.949, 5.815], [-4.32, 15.65, 5.815], [2.937, 5.52, 5.778], [-2.764, 11.221, 5.778], [-2.939, 5.522, 5.758], [-8.64, 11.222, 5.758], [2.761, 3.028, 5.777], [-2.939, 8.729, 5.777], [-2.764, 3.028, 5.759], [-8.465, 8.729, 5.759], [1.392, 1.43, 5.75], [-4.309, 7.131, 5.75], [-0.0, 7.126, 6.504], [-5.701, 12.826, 6.504], [1.598, 4.288, 7.665], [-4.103, 9.989, 7.665], [-4.108, 4.261, 7.643], [-9.809, 9.962, 7.643], [4.101, 4.26, 7.666], [-1.6, 9.961, 7.666], [-1.594, 4.288, 7.643], [-7.295, 9.989, 7.643], [-8.533, 14.25, 7.783], [-2.833, 8.549, 7.783], [2.829, 8.551, 7.751], [-2.872, 14.252, 7.751], [2.831, 5.701, 7.784], [-2.869, 11.402, 7.784], [-2.83, 5.699, 7.75], [-8.531, 11.4, 7.75], [-1.552, 7.122, 7.805], [-7.253, 12.823, 7.805], [4.068, 7.128, 7.784], [-1.633, 12.829, 7.784], [-4.069, 7.121, 7.783], [-9.77, 12.822, 7.783], [1.55, 7.128, 7.806], [-4.15, 12.828, 7.806], [-0.0, 9.976, 8.729], [-5.701, 15.677, 8.729], [-0.0, 4.276, 8.729], [-5.701, 9.976, 8.729], [-2.852, 8.348, 9.687], [-8.55, 14.103, 9.673], [2.858, 8.391, 9.643], [-2.862, 14.122, 9.637], [-2.844, 5.832, 9.64], [-8.551, 11.576, 9.647], [2.848, 5.842, 9.665], [-2.852, 11.586, 9.626], [-9.965, 12.828, 9.709], [-4.292, 7.116, 9.69], [1.406, 7.12, 9.695], [-4.248, 12.779, 9.691], [-1.424, 7.119, 9.719], [-7.116, 12.828, 9.723], [-1.408, 1.432, 9.676], [-7.147, 7.073, 9.663], [0.03, 2.698, 9.871], [-5.731, 8.38, 9.815], [0.015, 8.399, 9.844], [-5.699, 14.089, 9.846], [0.017, 0.165, 9.839], [-5.658, 5.84, 9.854], [-0.028, 5.846, 9.863], [-5.73, 11.55, 9.861], [2.84, 7.028, 12.622], [-2.825, 12.654, 12.622], [-2.851, 4.287, 10.799], [-8.564, 9.987, 10.763], [-1.262, 7.204, 11.668], [-6.914, 12.841, 11.675], [-1.257, 1.415, 11.598], [-6.948, 7.114, 11.598], [1.236, 1.415, 11.717], [-4.458, 7.186, 11.669], [1.246, 7.112, 11.593], [-4.435, 12.806, 11.616], [-5.709, 17.083, 11.72], [0.074, 11.409, 11.731], [-0.076, 5.73, 11.75], [-5.695, 11.373, 11.721], [0.038, 8.565, 11.731], [-5.667, 14.257, 11.704], [0.01, 2.87, 11.772], [-5.768, 8.544, 11.683], [1.189, 4.341, 11.99], [-4.539, 9.919, 11.957], [1.295, 9.931, 11.99], [-4.467, 15.676, 11.904], [-1.169, 9.995, 11.943], [-6.912, 15.666, 11.942], [-1.254, 4.264, 11.942], [-6.987, 9.992, 11.921], [-2.844, 8.931, 11.578], [2.825, 4.25, 10.888], [-2.543, 22.554, 14.522], [-5.366, 19.652, 14.474], [-7.633, 19.144, 14.596], [-4.23, 24.188, 14.562], [-4.701, 21.857, 14.006], [-7.05, 21.287, 13.913], [-9.404, 20.722, 13.843], [-5.894, 25.796, 14.514], [-6.43, 23.483, 14.489], [-8.694, 22.875, 14.526], [-10.974, 22.334, 14.526], [-7.447, 27.388, 13.776], [-8.089, 25.11, 14.182], [-10.333, 24.578, 14.39], [-12.617, 23.93, 14.514], [-9.161, 28.93, 14.663], [-9.81, 26.836, 13.837], [-11.986, 26.195, 14.55], [-14.239, 25.596, 14.528], [-10.77, 30.654, 14.352], [-11.452, 28.462, 14.549], [-13.48, 27.714, 13.658], [-15.766, 27.225, 13.898], [-0.975, 20.96, 13.939], [-12.944, 30.033, 13.54], [-3.854, 18.148, 13.508], [-5.967, 17.444, 14.52], [-3.096, 20.178, 14.515], [-1.319, 22.313, 16.535], [-4.13, 19.431, 16.547], [-6.395, 18.876, 16.563], [-2.958, 23.953, 16.561], [-3.599, 21.69, 16.448], [-5.828, 21.126, 16.246], [-8.077, 20.539, 16.366], [-4.602, 25.603, 16.485], [-5.215, 23.34, 16.533], [-7.454, 22.735, 16.535], [-9.71, 22.126, 16.536], [-6.292, 27.206, 16.503], [-6.89, 24.996, 16.498], [-9.075, 24.407, 16.464], [-11.318, 23.762, 16.501], [-7.878, 28.823, 16.585], [-8.51, 26.687, 15.851], [-10.694, 26.013, 16.474], [-12.974, 25.382, 16.553], [-9.545, 30.486, 16.538], [-10.148, 28.206, 16.595], [-12.432, 27.66, 16.535], [-14.592, 27.058, 16.369], [-11.129, 32.153, 16.112], [-11.795, 29.866, 16.467], [-13.986, 29.244, 15.505], [-4.725, 17.251, 16.496], [-1.929, 20.06, 16.502], [-5.758, 16.307, 18.55], [-2.908, 19.157, 18.55], [-5.148, 18.547, 18.55], [-7.387, 17.936, 18.55], [-2.297, 21.397, 18.55], [-4.537, 20.786, 18.55], [-6.776, 20.175, 18.55], [-9.016, 19.565, 18.55], [-3.926, 23.026, 18.55], [-6.165, 22.415, 18.55], [-8.405, 21.804, 18.55], [-10.644, 21.193, 18.55], [-5.555, 24.654, 18.55], [-7.794, 24.044, 18.55], [-10.034, 23.433, 18.55], [-12.273, 22.822, 18.55], [-7.183, 26.283, 18.55], [-9.423, 25.672, 18.55], [-11.662, 25.062, 18.55], [-13.902, 24.451, 18.55], [-8.812, 27.912, 18.55], [-11.052, 27.301, 18.55], [-13.291, 26.69, 18.55], [-15.531, 26.08, 18.55], [-10.441, 29.541, 18.55], [-12.68, 28.93, 18.55], [-14.92, 28.319, 18.55], [-12.07, 31.17, 18.55], [-2.636, 22.686, 20.552], [-5.487, 19.836, 20.552], [-7.726, 19.225, 20.552], [-4.265, 24.315, 20.552], [-4.876, 22.076, 20.552], [-7.116, 21.465, 20.552], [-9.355, 20.854, 20.552], [-5.894, 25.944, 20.552], [-6.505, 23.704, 20.552], [-8.744, 23.094, 20.552], [-10.984, 22.483, 20.552], [-7.523, 27.573, 20.552], [-8.134, 25.333, 20.552], [-10.373, 24.722, 20.552], [-12.613, 24.112, 20.552], [-9.152, 29.202, 20.552], [-9.762, 26.962, 20.552], [-12.002, 26.351, 20.552], [-14.241, 25.74, 20.552], [-10.78, 30.83, 20.552], [-11.391, 28.591, 20.552], [-13.631, 27.98, 20.552], [-15.87, 27.369, 20.552], [-1.008, 21.058, 20.552], [-13.02, 30.22, 20.552], [-3.858, 18.207, 20.552], [-6.098, 17.597, 20.552], [-3.247, 20.447, 20.552]]}, "structure_relaxed_by_DFT": {"cell_angstrom": [[5.701, 5.701, 0.0], [-11.401, 11.401, 0.0], [0.0, 0.0, 26.052]], "elements": ["Zn", "Zn", "O", "O", "O", "O", "O", "O", "O", "O", "Al", "Al", "Al", "Al", "Al", "Al", "Al", "Al", "O", "O", "O", "O", "O", "O", "O", "O", "Zn", "Zn", "Zn", "Zn", "O", "O", "O", "O", "O", "O", "O", "O", "Al", "Al", "Al", "Al", "Al", "Al", "Al", "Al", "O", "O", "O", "O", "O", "O", "O", "O", "Zn", "Zn", "Zn", "Zn", "O", "O", "O", "O", "O", "O", "O", "O", "Al", "Al", "Al", "Al", "Al", "Al", "Al", "Al", "O", "O", "O", "O", "O", "O", "O", "O", "Zn", "Zn", "Zn", "Zn", "O", "O", "O", "O", "O", "O", "O", "O", "Al", "Al", "Al", "Al", "Al", "Al", "Al", "Al", "O", "O", "O", "O", "O", "O", "O", "O", "Zn", "Zn", "Ni", "Ni", "Ni", "Ni", "Ni", "Ni", "Ni", "Ni", "Ni", "Ni", "Ni", "Ni", "Ni", "Ni", "Ni", "Ni", "Ni", "Ni", "Ni", "Ni", "Ni", "Ni", "Ni", "Ni", "Ni", "Ni", "Ni", "Ni", "Ni", "Ni", "Ni", "Ni", "Ni", "Ni", "Ni", "Ni", "Ni", "Ni", "Ni", "Ni", "Ni", "Ni", "Ni", "Ni", "Ni", "Ni", "Ni", "Ni", "Ni", "Ni", "Ni", "Ni", "Ni", "Ni", "Ni", "Ni", "Ni", "Ni", "Ni", "Ni", "Ni", "Ni", "Ni", "Ni", "Ni", "Ni", "Ni", "Ni", "Ni", "Ni", "Ni", "Ni", "Ni", "Ni", "Ni", "Ni", "Ni", "Ni", "Ni", "Ni", "Ni", "Ni", "Ni", "Ni", "Ni", "Ni", "Ni", "Ni", "Ni", "Ni", "Ni", "Ni", "Ni", "Ni", "Ni", "Ni", "Ni", "Ni", "Ni", "Ni", "Ni", "Ni", "Ni", "Ni", "Ni", "Ni", "Ni", "Ni", "Ni", "Ni", "Ni", "Ni"], "positions_angstrom": [[-1.383, 1.423, 5.756], [-7.084, 7.123, 5.756], [-0.003, 11.272, 5.501], [-5.703, 16.973, 5.501], [0.003, 5.433, 5.569], [-5.698, 11.134, 5.569], [-0.006, 8.817, 5.57], [-5.706, 14.518, 5.57], [0.001, 2.979, 5.5], [-5.7, 8.68, 5.5], [-7.091, 15.646, 5.832], [-1.391, 9.946, 5.832], [-1.383, 4.301, 5.815], [-7.084, 10.002, 5.815], [1.389, 4.306, 5.831], [-4.312, 10.006, 5.831], [1.381, 9.949, 5.815], [-4.32, 15.65, 5.815], [2.937, 5.52, 5.778], [-2.764, 11.221, 5.778], [-2.939, 5.522, 5.758], [-8.64, 11.222, 5.758], [2.761, 3.028, 5.777], [-2.939, 8.729, 5.777], [-2.764, 3.028, 5.759], [-8.465, 8.729, 5.759], [1.392, 1.43, 5.75], [-4.309, 7.131, 5.75], [-0.0, 7.126, 6.504], [-5.701, 12.826, 6.504], [1.598, 4.288, 7.665], [-4.103, 9.989, 7.665], [-4.108, 4.261, 7.643], [-9.809, 9.962, 7.643], [4.101, 4.26, 7.666], [-1.6, 9.961, 7.666], [-1.594, 4.288, 7.643], [-7.295, 9.989, 7.643], [-8.533, 14.25, 7.783], [-2.833, 8.549, 7.783], [2.829, 8.551, 7.751], [-2.872, 14.252, 7.751], [2.831, 5.701, 7.784], [-2.869, 11.402, 7.784], [-2.83, 5.699, 7.75], [-8.531, 11.4, 7.75], [-1.552, 7.122, 7.805], [-7.253, 12.823, 7.805], [4.068, 7.128, 7.784], [-1.633, 12.829, 7.784], [-4.069, 7.121, 7.783], [-9.77, 12.822, 7.783], [1.55, 7.128, 7.806], [-4.15, 12.828, 7.806], [0.0, 9.976, 8.729], [-5.701, 15.677, 8.729], [0.0, 4.276, 8.729], [-5.701, 9.976, 8.729], [-2.842, 8.392, 9.643], [-8.551, 14.099, 9.669], [2.846, 8.395, 9.633], [-2.852, 14.101, 9.625], [-2.842, 5.853, 9.643], [-8.549, 11.564, 9.639], [2.84, 5.839, 9.658], [-2.846, 11.564, 9.636], [-9.969, 12.823, 9.721], [-4.263, 7.124, 9.721], [1.405, 7.116, 9.701], [-4.283, 12.834, 9.692], [-1.436, 7.128, 9.738], [-7.128, 12.831, 9.734], [-1.417, 1.429, 9.681], [-7.097, 7.125, 9.667], [0.021, 2.691, 9.848], [-5.693, 8.386, 9.794], [-0.008, 8.388, 9.833], [-5.702, 14.096, 9.831], [0.01, 0.162, 9.822], [-5.662, 5.86, 9.818], [-0.044, 5.856, 9.858], [-5.709, 11.572, 9.822], [2.833, 7.011, 12.648], [-2.813, 12.805, 12.672], [-2.856, 4.284, 10.822], [-8.564, 9.985, 10.79], [-1.266, 7.18, 11.705], [-6.903, 12.835, 11.656], [-1.277, 1.406, 11.579], [-6.945, 7.139, 11.564], [1.223, 1.407, 11.688], [-4.439, 7.148, 11.646], [1.24, 7.113, 11.58], [-4.409, 12.82, 11.585], [-5.718, 17.074, 11.695], [0.098, 11.415, 11.706], [-0.057, 5.704, 11.73], [-5.695, 11.386, 11.683], [0.014, 8.577, 11.699], [-5.669, 14.263, 11.693], [0.004, 2.858, 11.736], [-5.694, 8.546, 11.669], [1.18, 4.318, 11.964], [-4.498, 9.974, 11.79], [1.268, 9.922, 11.962], [-4.473, 15.672, 11.888], [-1.168, 10.038, 11.777], [-6.901, 15.655, 11.932], [-1.243, 4.255, 11.907], [-6.936, 9.982, 11.853], [-2.836, 9.972, 10.781], [2.831, 4.246, 10.919], [-2.573, 22.499, 14.581], [-5.405, 19.61, 14.534], [-7.679, 19.092, 14.66], [-4.289, 24.136, 14.569], [-4.729, 21.8, 14.042], [-7.096, 21.225, 13.909], [-9.488, 20.66, 13.901], [-6.128, 25.731, 14.554], [-6.486, 23.422, 14.566], [-8.719, 22.821, 14.569], [-11.0, 22.26, 14.601], [-7.465, 27.396, 13.614], [-8.073, 24.826, 13.305], [-10.206, 24.594, 14.522], [-12.579, 23.878, 14.543], [-9.117, 28.823, 14.652], [-9.835, 26.796, 13.685], [-11.943, 26.126, 14.603], [-14.218, 25.562, 14.634], [-10.751, 30.615, 14.466], [-11.45, 28.4, 14.57], [-13.448, 27.621, 13.616], [-15.744, 27.201, 13.973], [-0.975, 20.908, 14.01], [-12.923, 29.983, 13.579], [-3.862, 18.111, 13.522], [-5.979, 17.396, 14.554], [-3.098, 20.086, 14.583], [-1.288, 22.144, 16.552], [-4.111, 19.269, 16.581], [-6.379, 18.697, 16.606], [-2.947, 23.794, 16.607], [-3.55, 21.536, 16.513], [-5.79, 20.946, 16.396], [-8.046, 20.361, 16.528], [-4.589, 25.45, 16.491], [-5.188, 23.174, 16.55], [-7.429, 22.56, 16.568], [-9.679, 21.965, 16.567], [-6.269, 27.027, 16.583], [-6.857, 24.824, 16.6], [-9.037, 24.243, 16.566], [-11.293, 23.594, 16.561], [-7.842, 28.612, 16.591], [-8.43, 26.381, 15.575], [-10.631, 25.844, 16.558], [-12.925, 25.21, 16.603], [-9.478, 30.305, 16.59], [-10.048, 28.009, 16.596], [-12.349, 27.486, 16.576], [-14.532, 26.911, 16.513], [-11.074, 31.961, 16.321], [-11.727, 29.682, 16.555], [-13.928, 29.086, 15.58], [-4.703, 17.086, 16.506], [-1.9, 19.874, 16.555], [-5.723, 16.123, 18.616], [-2.872, 18.974, 18.616], [-5.112, 18.363, 18.616], [-7.352, 17.752, 18.616], [-2.262, 21.213, 18.616], [-4.501, 20.602, 18.616], [-6.741, 19.992, 18.616], [-8.98, 19.381, 18.616], [-3.89, 22.842, 18.616], [-6.13, 22.231, 18.616], [-8.37, 21.62, 18.616], [-10.609, 21.01, 18.616], [-5.519, 24.471, 18.616], [-7.759, 23.86, 18.616], [-9.998, 23.249, 18.616], [-12.238, 22.638, 18.616], [-7.148, 26.1, 18.616], [-9.388, 25.489, 18.616], [-11.627, 24.878, 18.616], [-13.867, 24.267, 18.616], [-8.777, 27.728, 18.616], [-11.016, 27.117, 18.616], [-13.256, 26.507, 18.616], [-15.495, 25.896, 18.616], [-10.405, 29.357, 18.616], [-12.645, 28.746, 18.616], [-14.884, 28.135, 18.616], [-12.034, 30.986, 18.616], [-2.601, 22.503, 20.617], [-5.451, 19.652, 20.617], [-7.691, 19.042, 20.617], [-4.23, 24.131, 20.617], [-4.84, 21.892, 20.617], [-7.08, 21.281, 20.617], [-9.32, 20.67, 20.617], [-5.858, 25.76, 20.617], [-6.469, 23.521, 20.617], [-8.709, 22.91, 20.617], [-10.948, 22.299, 20.617], [-7.487, 27.389, 20.617], [-8.098, 25.149, 20.617], [-10.338, 24.539, 20.617], [-12.577, 23.928, 20.617], [-9.116, 29.018, 20.617], [-9.727, 26.778, 20.617], [-11.966, 26.167, 20.617], [-14.206, 25.557, 20.617], [-10.745, 30.646, 20.617], [-11.356, 28.407, 20.617], [-13.595, 27.796, 20.617], [-15.835, 27.185, 20.617], [-0.972, 20.874, 20.617], [-12.984, 30.036, 20.617], [-3.822, 18.024, 20.617], [-6.062, 17.413, 20.617], [-3.212, 20.263, 20.617]]}, "notes_on_the_results": {"warnings": ["The ceramic's highest atom, from which the height is taken, is one Zn that stands 0.71 Å higher than the top of the bare face. It needn't have risen alone.", "Relaxed from where they part, the two sides would give 1.64 J/m². The work to part is less, since a side lies lower when it's relaxed as it was first made."]}, "run_times": ["search of a film's placings with PET-MAD (224 atoms): 361 s on 16 vCPUs (Intel Xeon).", "r²SCAN+rVV10 relaxation of a slab, 5 runs (112 to 224 atoms): 62 to 4,907 s each on 60 vCPUs (AMD EPYC).", "r²SCAN+rVV10 relaxation of a slab, 2 runs (112 atoms): 64 to 532 s each on 16 vCPUs (AMD EPYC).", "r²SCAN+rVV10 levels of a slab (224 atoms): 315 s on 60 vCPUs (AMD EPYC)."]}